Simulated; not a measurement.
{"formula": "Mg2NiPt", "space_group": "I4/mmm", "property": "orbital make-up of the electronic states", "method": {"name": "r²SCAN, with Löwdin's projections of the states", "program": "our DFT code", "known_error": "In our tests on 61 crystals, our DFT code and VASP agreed within 0.05 eV on a centre and 1 point on a share nine times in ten, but another choice of orbitals often changes a share by 10 to 60% of itself, and typically moves a centre by 0.1 eV, or by 0.3 for an early metal's d and 0.7 for a metal's p."}, "notes": ["Our DFT code projects the states on free atoms' orbitals, made orthogonal by Löwdin's method, and our own script averages over energy, so counts and shares are approximate.", "A shell's centre is the mean energy of the middle 80% of its filled states, over all its element's atoms, and its marks are the means around their 10% and 90% points. Its count includes its share of the bonds, so a formally empty shell has one too.", "Energies are from the Fermi level, and states are counted down to −12 eV. A shell may have gaps between its marks, so its centre is a mean and needn't be a level. Weight in a distant band can pull a mark far out, and the centre too.", "Densities of states are of both spins, and are converged to about 5%, except beside narrow peaks and in dips. Those at the Fermi level are averaged over about 0.1 eV, so beside a steep edge they take in its tail.", "These states are calculated without spin–orbit coupling, which would split Pt 5d."], "caution": "Some of these results are doubtful; see the notes after them.", "values": {"filled_shells": {"Ni 3d": {"electrons_per_atom": 9.1, "centre_eV": -1.4, "lower_mark_eV": -2.7, "upper_mark_eV": -0.9}, "Pt 5d": {"electrons_per_atom": 9.4, "centre_eV": -3.56, "lower_mark_eV": -4.6, "upper_mark_eV": -2.0}}, "states_at_the_fermi_level_per_eV_per_atom": 0.24, "mean_states_per_eV_per_atom_in_ranges_from_the_fermi_level": {"−1.5 to 0 eV": 1.33, "−0.3 to 0 eV": 0.26, "0 to 0.3 eV": 0.25, "0 to 1.5 eV": 0.33}, "shares_at_the_fermi_level_percent": {"Ni 3d": 30, "Pt 5d": 10, "the rest": 61}, "states_at_the_fermi_level_per_eV_per_atom_of_its_element": {"Ni 3d": 0.29, "Pt 5d": 0.092}}, "structure": {"cell": {"a": 4.177, "c": 6.701}, "sites": [["Mg", "4d", 0, 0.5, 0.25], ["Ni", "2a", 0, 0, 0], ["Pt", "2b", 0, 0, 0.5]], "relaxed_in": "r²SCAN", "starting_structure": "a calculated one from the Alexandria database"}, "ground_state": {"method": "r²SCAN", "program": "our DFT code", "energy_above_hull_meV_per_atom": 43, "magnetic_order": "none"}, "notes_on_the_results": {"notes": ["Within 1.5 eV of the Fermi level the density of states, per eV and atom and averaged over about 0.1 eV, is highest (4.12) at −1.35 eV. It stays above half of that from −1.58 to −1.12 eV, which reaches beyond those 1.5 eV. Within 1.5 eV of the Fermi level it is lowest (0.24) at the Fermi level.", "The rest of the states lies in shells that aren't named, such as most elements' outer s, or in no orbital, as between the atoms. At the Fermi level it is so large that the named shells are a poor description. Most metals' empty p shells aren't projected on, so their neighbours' counts and shares take in part of that weight."]}, "run_times": {"this_property": ["Our DFT code, r²SCAN single point with density of states (4 atoms, 11×11×11 k-mesh, 20×20×20 k-mesh for the density of states): 25 s on 4 vCPUs (AMD EPYC)."]}}